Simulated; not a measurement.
{"formula": "CaAu8Bi3", "space_group": "R3m", "property": "orbital make-up of the electronic states", "method": {"name": "r²SCAN, with Löwdin's projections of the states", "program": "our DFT code", "known_error": "In our tests on 61 crystals, our DFT code and VASP agreed within 0.05 eV on a centre and 1 point on a share nine times in ten, but another choice of orbitals often changes a share by 10 to 60% of itself, and typically moves a centre by 0.1 eV, or by 0.3 for an early metal's d and 0.7 for a metal's p."}, "notes": ["Our DFT code projects the states on free atoms' orbitals, made orthogonal by Löwdin's method, and our own script averages over energy, so counts and shares are approximate.", "A shell's centre is the mean energy of the middle 80% of its filled states, over all its element's atoms, and its marks are the means around their 10% and 90% points. Its count includes its share of the bonds, so a formally empty shell has one too.", "Energies are from the Fermi level, and states are counted down to −12 eV, or −17 for Bi 6s and Bi 6p. A shell may have gaps between its marks, so its centre is a mean and needn't be a level. Weight in a distant band can pull a mark far out, and the centre too.", "Densities of states are of both spins, and are converged to about 5%, except beside narrow peaks and in dips. Those at the Fermi level are averaged over about 0.1 eV, so beside a steep edge they take in its tail.", "The rest of the states lies in shells that aren't named, such as most elements' outer s, or in no orbital, as between the atoms. Most metals' empty p shells aren't projected on, so their neighbours' counts and shares take in part of that weight.", "The empty d shell of Ca is projected on for the shares, and not for the counts.", "The d shell of Ca is wide enough to take in part of the neighbours' states, so its weight at the Fermi level can be too high.", "These states are calculated without spin–orbit coupling, which would split Au 5d and Bi 6p."], "structure": {"cell": {"a": 5.67, "c": 27.783}, "sites": [["Ca", "3a", 0, 0, 0], ["Au", "3a", 0, 0, 0.1897], ["Au", "3a", 0, 0, 0.6884], ["Au", "9b", 0.1659, 0.8341, 0.2738], ["Au", "9b", 0.168, 0.832, 0.7708], ["Bi", "3a", 0, 0, 0.382], ["Bi", "3a", 0, 0, 0.5033], ["Bi", "3a", 0, 0, 0.8719]], "relaxed_in": "r²SCAN", "starting_structure": "a calculated one from the Alexandria database"}, "values": {"filled_shells": {"Au 5d": {"electrons_per_atom": 9.7, "centre_eV": -4.39, "lower_mark_eV": -6.0, "upper_mark_eV": -2.6}, "Bi 6s": {"electrons_per_atom": 2.0, "centre_eV": -10.88, "lower_mark_eV": -12.5, "upper_mark_eV": -4.5}, "Bi 6p": {"electrons_per_atom": 3.3, "centre_eV": -3.15, "lower_mark_eV": -6.6, "upper_mark_eV": -0.6}}, "states_at_the_fermi_level_per_eV_per_atom": 0.25, "mean_states_per_eV_per_atom_in_ranges_from_the_fermi_level": {"−1.5 to 0 eV": 0.42, "−0.3 to 0 eV": 0.32, "0 to 0.3 eV": 0.24, "0 to 1.5 eV": 0.3}, "shares_at_the_fermi_level_percent": {"Bi 6p": 42, "Au 5d": 13, "Ca 3d": 6, "Bi 6s": 2, "the rest": 36}, "states_at_the_fermi_level_per_eV_per_atom_of_its_element": {"Ca 3d": 0.19, "Au 5d": 0.05, "Bi 6s": 0.024, "Bi 6p": 0.41}}, "ground_state": {"method": "r²SCAN", "program": "our DFT code", "energy_above_hull_meV_per_atom": 28, "magnetic_order": "none"}, "notes_on_the_results": {"notes": ["Within 1.5 eV of the Fermi level the density of states, per eV and atom and averaged over about 0.1 eV, is highest (0.73) at −0.95 eV. It stays above half of that from −2.03 to −0.83 eV, which reaches beyond those 1.5 eV. Within 1.5 eV of the Fermi level it is lowest (0.24) at +0.15 eV.", "The remaining notes are on the crystal's structure and ground state.", "Spin–orbit coupling takes the ground state's density of states at the Fermi level from 0.25 to 0.31 per eV per atom."]}, "run_times": {"this_property": ["Our DFT code, r²SCAN single point with density of states, 2 runs (12 atoms, 8×8×8 k-mesh, 14×14×14 k-mesh for the density of states): 83 to 85 s each on 16 vCPUs (AMD EPYC).", "Of these, the runs added for the analysis of the shells (methods run: r²SCAN) used 22 vCPU-minutes.", "Of these, the runs added for the analysis of the Fermi level (methods run: r²SCAN) used 23 vCPU-minutes.", "A calculation may also rest on runs that weren't added for it."]}}